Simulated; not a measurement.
{"formula": "Nb6Mo5Cr", "space_group": "Immm", "property": "Bader charges", "method": {"name": "r²SCAN, with Bader's analysis of the density", "program": "our DFT code", "known_error": "In our tests on over 100 crystals, our DFT code's and VASP's mean charges of an element differed by 0.01 e in the median, and by about 0.3 e at most, in perchlorates, where our DFT code's match a calculation with all the electrons."}, "notes": ["Sites are numbered by element in the order of the structure's list, and are given only where an element's atoms differ by 0.05 e or more.", "A Bader charge is not an oxidation state: in a salt it's usually smaller, and in an alloy it also counts how the atoms share the space.", "Our own script averages the atoms' charges, and gives any maximum of the density on a bond between two like atoms of a non-metal or metalloid to those atoms.", "Electrons between the atoms, as in an electride, count as an atom's unless the density has a maximum there.", "The remaining notes are on the crystal's structure and ground state.", "r²SCAN puts the magnetic metals Cr, Fe and Co too low in energy beside many of their compounds, so one that has been made can seem unstable, most of all where that element is among its competing phases.", "A non-collinear magnetic order, of which none was calculated, may be lower.", "r²SCAN can give a metal moments that are too large, or that the real one lacks, and can choose the wrong order."], "values": {"mean_charges_e": {"Nb": 0.55, "Mo": -0.64, "Cr": -0.1}, "charges_of_unlike_sites_e": {"Mo1": -0.68, "Mo2": -0.58, "Mo3": -0.68}, "mean_basin_volumes_Å3": {"Nb": 15.3, "Mo": 18.5, "Cr": 14.5}}, "structure": {"cell": {"a": 4.532, "b": 6.425, "c": 13.658}, "sites": [["Nb", "4g", 0, 0.2468, 0], ["Nb", "8l", 0, 0.2514, 0.3323], ["Mo", "2b", 0, 0.5, 0.5], ["Mo", "4i", 0, 0, 0.1672], ["Mo", "4j", 0.5, 0, 0.337], ["Cr", "2c", 0.5, 0.5, 0]], "relaxed_in": "r²SCAN", "starting_structure": "a calculated one from the Alexandria database"}, "ground_state": {"method": "r²SCAN", "program": "our DFT code", "energy_above_hull_meV_per_atom": 40, "magnetic_order": "antiferromagnetic"}, "run_times": {"this_property": ["Our DFT code, r²SCAN single point with Bader charges (24 atoms, 288 k-points, spin-polarised): 2.1 min on 16 vCPUs (AMD EPYC)."]}}